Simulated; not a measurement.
{"formula": "Na3Y2ScSe6", "space_group": "C2/m", "property": "lattice thermal conductivity", "of": {"temperature_K": 600}, "method": {"name": "the phonons' Boltzmann equation with three-phonon, four-phonon and isotope scattering, and wave-like tunnelling between branches, on forces from r²SCAN+rVV10", "program": "The DFT code, phono3py 4.13 and FourPhonon 1.3, with our own scripts for the force constants", "known_error": "In our test of r²SCAN near 300 K on 7 crystals with such strongly damped phonons, it was typically a factor of 1.4 from the measured value, and mostly too low."}, "notes": ["Y and Sc are ordered here on sites with like surroundings, over which a real sample may mix them at random. The conductivity is the ordered model's. Scattering by disorder is left out, so the disordered alloy's may be several times lower, above all where it mixes unlike masses.", "The conductivity is a mean over directions, for the perfect lattice as it is at 0 K, whether or not that survives to this temperature.", "The force constants were fitted to the forces in 118 randomly displaced supercells, with Born charges found by perturbation theory with r²SCAN.", "The strongest bonds set the cubic forces' share, which says little of a loosely held atom.", "The carriers' medians are weighted by the heat that each mode carries, and that of the free path needn't be the product of the other two. These medians follow whichever modes still carry the heat, so more scattering can raise them.", "The carriers' speed along a direction is only its part that way, and the figures that name no direction are of the mean.", "Branches are counted from the lowest at each wavevector.", "The phonons' mesh has 810 wavevectors, and a listed mode's share of the heat is that of all its equivalent wavevectors together. The modes nearest Γ also stand for the longer waves that the mesh misses, so their shares, and those of the lowest frequencies, depend on the mesh. The four-phonon rates are sampled at random, so the lifetime and share of a mode that is scattered mostly that way can be far off.", "Tunnelling between branches is in the conductivity, and is left out of the shares of the heat and of the medians.", "An element's sites are numbered in the order in which the structure lists them.", "Wavevectors q are in the reciprocal axes of the conventional cell.", "The remaining notes are on the crystal's structure and ground state.", "The gap in r²SCAN+rVV10 is typically 20 to 30% too narrow, by our tests."], "caution": "Some of these results are doubtful; see the notes after them.", "structure": {"cell": {"a": 7.011, "b": 12.146, "c": 7.245, "beta": 108.86}, "sites": [["Na", "2a", 0, 0, 0], ["Na", "4g", 0, 0.3312, 0], ["Y", "4h", 0, 0.1664, 0.5], ["Sc", "2d", 0, 0.5, 0.5], ["Se", "4i", 0.2552, 0, 0.7287], ["Se", "8j", 0.2372, 0.3392, 0.7292]], "relaxed_in": "r²SCAN+rVV10", "starting_structure": "a calculated one from the Alexandria database"}, "values": {"conductivity_W_per_m_K": 1.7, "conductivity_by_axis_W_per_m_K": {"a": 2.2, "b": 2.0, "c": 1.1}, "principal_conductivities_W_per_m_K": [0.88, 2.0, 2.2], "isotopically_pure_conductivity_W_per_m_K": 1.7, "conductivity_in_100_nm_grains_W_per_m_K": 1.5, "conductivity_by_axis_within_one_100_nm_grain_W_per_m_K": {"a": 1.9, "b": 1.8, "c": 0.92}, "frequency_below_which_heat_is_carried_in_100_nm_grains_cm-1": {"50%": 70, "90%": 135}, "percent_of_heat_by_the_lowest_three_branches_in_100_nm_grains": 57, "lattice_thermal_diffusivity_mm2_per_s": 1.0, "isochoric_heat_capacity_MJ_per_m3_K": 1.68, "heat_carriers": {"median_free_path_nm": 8.4, "median_speed_km_per_s": 2.1, "median_lifetime_ps": 4.1, "percent_of_heat_capacity_that_carries_half_the_heat": 2.7}, "heat_carriers_along_the_best_direction": {"median_speed_km_per_s": 1.7, "median_lifetime_ps": 4.2, "percent_of_heat_capacity_that_carries_half_the_heat": 1.6}, "heat_carriers_along_the_worst_direction": {"median_speed_km_per_s": 1.1, "median_lifetime_ps": 4.5, "percent_of_heat_capacity_that_carries_half_the_heat": 0.91}, "frequency_below_which_heat_is_carried_cm-1": {"50%": 63, "90%": 123}, "percent_of_heat_by_frequency_cm-1": {"0 to 20": 6, "20 to 40": 20, "40 to 60": 20, "60 to 80": 19, "80 to 100": 18, "100 to 120": 6, "120 to 140": 3, "140 to 160": 3, "160 to 180": 1, "over 180": 4}, "percent_of_heat_by_branch": {"1": 17, "2": 20, "3": 24, "4": 7, "5": 5, "6": 6, "7 to 36": 20}, "modes_that_carry_the_most_heat": [{"branch": 3, "at": "q = (1/9, 0, 0)", "equivalent_wavevectors": 2, "frequency_cm-1": 25, "speed_km_per_s": 4.6, "lifetime_ps": 32, "percent_of_heat": 3.1}, {"branch": 2, "at": "q = (1/9, 0, −1/9)", "equivalent_wavevectors": 2, "frequency_cm-1": 16, "speed_km_per_s": 2.5, "lifetime_ps": 83, "percent_of_heat": 2.4}, {"branch": 3, "at": "q = (0, 1/5, 0)", "equivalent_wavevectors": 2, "frequency_cm-1": 26, "speed_km_per_s": 4.8, "lifetime_ps": 14, "percent_of_heat": 1.4}, {"branch": 3, "at": "q = (1/9, 1/5, −1/9)", "equivalent_wavevectors": 4, "frequency_cm-1": 38, "speed_km_per_s": 4.5, "lifetime_ps": 9.1, "percent_of_heat": 1.4}, {"branch": 3, "at": "q = (0, 0, 1/9)", "equivalent_wavevectors": 2, "frequency_cm-1": 21, "speed_km_per_s": 3.8, "lifetime_ps": 18, "percent_of_heat": 1.1}, {"branch": 1, "at": "q = (0, 1/5, 1/9)", "equivalent_wavevectors": 4, "frequency_cm-1": 19, "speed_km_per_s": 2.5, "lifetime_ps": 22, "percent_of_heat": 1.0}, {"branch": 3, "at": "q = (1/9, 2/5, −1/9)", "equivalent_wavevectors": 4, "frequency_cm-1": 57, "speed_km_per_s": 4.3, "lifetime_ps": 7.6, "percent_of_heat": 0.9}, {"branch": 3, "at": "q = (1/9, 1/5, 0)", "equivalent_wavevectors": 4, "frequency_cm-1": 38, "speed_km_per_s": 4.7, "lifetime_ps": 4.9, "percent_of_heat": 0.8}], "heat_capacity_weighted_anharmonic_linewidth_percent_of_frequency": 4.5, "that_linewidth_without_four_phonon_scattering_percent": 2.0, "cubic_forces_at_classical_thermal_displacements_percent_of_harmonic": 27, "four_phonon_percent_of_heat_carrying_phonons_scattering": 18, "tunnelling_percent_of_conductivity": 19}, "ground_state": {"method": "r²SCAN+rVV10", "program": "dft", "energy_above_hull_meV_per_atom": 7, "magnetic_order": "none"}, "notes_on_the_results": {"notes": ["The direction of the lowest principal value lies 2° from the normal to a and b.", "The conductivity would be 26% higher without four-phonon scattering, and 1% higher in the relaxation-time approximation.", "Our own correction for the longest sound waves, which phono3py's mesh samples poorly, gives 6% of the conductivity.", "The grains' walls are taken to scatter every phonon. The conductivity in grains includes 0.33 W/(m K) of tunnelling, which was calculated again with the walls' scattering added to the modes' widths. The values by axis within one grain include tunnelling.", "Tunnelling isn't calculated again for the mean values without four-phonon scattering and with one isotope of each element, but is held at 0.33 W/(m K).", "By the fitted force constants, the lowest optical mode at Γ is 85 cm⁻¹, with 56% of its kinetic energy on Y and 44% on Se (30% on Se2 and 14% on Se1); and the lowest mode of the waves that double the cell, at q = (0, 0, 1/2), is 44 cm⁻¹, moving the atoms mostly along a, with 61% of its kinetic energy on Se (40% on Se2 and 21% on Se1) and 31% on Y. A mode can be low because its atoms are heavy, so these shares needn't show which atom is held most loosely.", "At 600 K its phonons are strongly damped. Heat then also shifts their frequencies, which is left out, and can change the value by a third or more.", "A separate calculation of its harmonic spectrum, by frozen waves, found no imaginary mode at its own wavevectors."]}, "run_times": {"this_property": ["Drawing of randomly displaced supercells: 1 s on 4 vCPUs (AMD EPYC).", "r²SCAN+rVV10 single point, 122 runs: from 5 s (36 atoms, 2×2×2 k-mesh) to 69 s (60 atoms, 9 k-points) on 16 vCPUs, summing to 31 min.", "r²SCAN DFPT permittivity and Born charges with their ground state (12 atoms, 60 k-points, further k-points of its own for the field's response): 11 s on 16 vCPUs (AMD EPYC).", "phono3py and FourPhonon, phonon Boltzmann transport with three-phonon scattering and randomly sampled four-phonon processes, after a fit of force constants to given forces (12 atoms, 810 three-phonon q-points): 5.6 min on 16 vCPUs (AMD EPYC).", "Together these used 9.7 vCPU-hours."]}}